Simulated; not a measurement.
{"film": "amorphous In–Ga–Zn oxide (In:Ga:Zn = 3:1:1)", "defect": "one added H", "method": "Plane-wave PAW DFT in VASP 6.6.1, with the potentials In_d, Ga_d_GW, Zn, O and H, at 450 eV, in a periodic amorphous cell of about 72 metal atoms, made self-consistent at the one k-point (¼, ¼, ¼). Each run begins with a rough one in PBEsol, which in a charged cell gives a BRMIX warning, as it starts from neutral atoms. Every run is a single point at a structure that r²SCAN relaxed in our DFT code, in a cell that a learned potential had quenched. A defect's structure is a minimum from a search about one site. It needn't be the lowest there, nor its charge the stable one. The cell has one defect for about 100 O, and a uniform background cancels any charge. Its O are matched to the perfect film's by the least movement, which also names any vacant site, and a distance from the defect is from the nearest of that site and its H. r²SCAN and LAK are meta-GGAs, and HSE06 is a screened hybrid. A shift is a core electron's binding energy, as XPS sees it, less its element's mean in the perfect cell. An initial-state shift has no hole, and is that of the depth of r²SCAN's 1s level, for the metals too. A shift with the hole comes from the cost in total energy of taking an electron from one atom's O 1s, In 3d, Ga 2p or Zn 2p shell and out of the cell, while the valence electrons relax, without spin, and the atoms and the other core electrons are held. That cost less the 1s level's depth is set against its mean over eight O, or two atoms of that metal, drawn at random from the perfect cell, and the difference is added to the initial-state shift. A defect's cell is aligned with the perfect one on the levels of the half of the atoms that lie furthest from the defect. The atoms described are any hydroxyl's O, the nearest metal to any H on metal and, where electrons are trapped, the nearby metal or pair of metals whose spheres gain most s electrons in r²SCAN. Beside an H, those must also match the metals that hold the electrons in our DFT code. If that leaves no O or no metal, the most changed one is added, which is that within 4 Å whose 1s level the defect moves most, up or down. In, Ga and Zn count as bonded to O within 2.65, 2.35 and 2.5 Å, and to H within 2.45, 2.2 and 2.25, and H to O within 1.3.", "film's_making": "The film is modelled by 8 cubic, periodic and stoichiometric cells of 168 atoms, with no surface and no hydrogen of their own. A learned potential cooled each from a melt, at 10 K/ps from 1,900 to 700 K, at no pressure. r²SCAN relaxed the cells to zero pressure, though a cube keeps a shear stress of about 1 GPa, and aged them: it put a vacancy (neutral, and +2) or a proton at each O, or a hydride beside each metal atom, relaxed, undid that and relaxed again, and kept any form that was over 0.04 eV lower with no O–O or metal–metal bond. A wider search can still find lower ones. A sputtered or ALD film isn't made so, and its structure may differ.", "known_errors": "An initial-state shift can have the wrong sign beside a defect: in our first 450 or so defects, r²SCAN's hole added 0.4 to 1.0 eV at a hydroxyl, and took 0.3 to 1.0 eV from a metal with trapped electrons, 0.2 ± 0.1 from a hydride's metal and 0.1 ± 0.2 from an O beside a vacancy. Beside a charged defect that was alone, with no free carriers, the shifts would be roughly 0.2 eV higher for each positive charge and lower for each negative one, which can be 100% of them, and that isn't added. The few drawn atoms leave the zero of the shifts with a hole unsure by about 0.04 eV, or 8% of a shift of 0.5 eV. In five defects' cells, a cutoff of 600 eV or four k-points moved r²SCAN's shifts by at most 0.01 eV, or 2% of their mean size. Between gases, such shifts were within about 5% of those of PySCF with all electrons, though each metal had only two or three gases. No larger cell was tried, and no second code has repeated a film.", "lab_check": "Against hydroxyls' measured O 1s shifts in eight crystalline hydroxides and oxyhydroxides, r²SCAN's were 14% (0.16 eV) off on average, mostly too small, which passes our bar of 25%. LAK's and HSE06's were 12% off. In amorphous InGaZnO₄, ZnGa₂O₄ and ZnAl₂O₄, seven separations of O 1s from a metal's line, less the same in that metal's own oxide, were 92% (0.23 eV) off in r²SCAN, which misses that bar, though the sources themselves scatter by 0.1 to 0.3 eV. The shifts of metal–metal bonds in GaSe and InSe had the right sign and were 33% too small, but are too few for a test. No shift at a vacancy or a hydride was checked.", "series": "XPS shifts: added H atoms in amorphous In–Ga–Zn oxide (In:Ga:Zn = 3:1:1)", "cell": {"name": "cell 1, site 127", "atoms_with_no_defect": "In42 Ga14 Zn14 O98", "side_Å": 13.01, "film's_density_g/cm³": 6.27}, "charge": "−1", "hydrogen_is": "a hydroxyl", "atoms_within_4_Å_of_the_defect_or_described_below,_by_their_numbers_in_this_cell,_xyz_in_Å": "H 168: 0.00 0.00 0.00; O 115: 0.31 -0.45 0.80; O 102: 1.20 1.56 -0.40; Zn 60: -0.42 -2.24 0.57; O 120: -0.42 -1.94 -1.40; Zn 69: -0.91 0.03 2.35; In 15: 2.41 0.14 0.81; O 151: -1.22 1.97 -1.64; In 39: -0.47 2.78 0.32; Ga 51: 1.34 -1.77 -1.96; O 133: -1.92 -1.53 1.74; O 143: -0.66 1.94 2.29; In 37: 0.78 1.71 -2.46; O 127: 2.91 -0.86 -1.15; Ga 48: -2.47 0.62 -2.03; O 114: 0.81 -0.31 -3.19; O 118: -3.45 -0.26 -0.71; O 134: 1.98 -3.03 -0.41; Ga 53: -3.40 -1.63 0.57; O 92: 2.47 1.19 2.69; Ga 50: 2.53 3.05 -0.34; In 13: 2.22 -1.84 2.90", "about_this_form": ["A wider search in r²SCAN has since found a lower form at this site and charge.", "Its H is bonded as at charge +1, and metals nearby trap the two further electrons. Except in Ga-rich films with no In, such forms nearly always lie over their site's form at +1 in HSE06, even with the Fermi level at the conduction edge.", "The film doesn't go back once this defect is undone, so its changes include a lasting rearrangement."], "atoms": [{"line": "O 1s of atom 115", "is": "a hydroxyl's O", "neighbours_(and_how_many_O_each_metal_has)": "Zn at 1.95 Å (4 O), Zn at 2.03 Å (4 O), In at 2.18 Å (5 O); H at 0.969 Å", "from_the_defect_Å": 0.97, "in_the_perfect_film": "Zn at 1.95 Å (4 O), Zn at 2.03 Å (4 O), In at 2.09 Å (5 O), In at 2.13 Å (6 O)", "moved_from_there_Å": 1.26, "initial-state_shift_in_r²SCAN_eV": 1.06, "of_which_the_change_from_the_perfect_film_eV": 0.52, "shift_with_the_hole_eV": {"r²SCAN": 1.78, "LAK": 1.85, "HSE06": 1.76}}, {"line": "In 3d of atom 13", "is": "a metal with a share of the trapped electrons", "neighbours": "O at 2.06, 2.24 and 2.25 Å; nearest metal In at 2.89 Å", "from_the_defect_Å": 4.09, "in_the_perfect_film": "O at 2.03, 2.09, 2.15, 2.25 and 2.31 Å; nearest metal In at 3.06 Å", "moved_from_there_Å": 0.29, "s_electrons_gained_in_r²SCAN": 0.23, "initial-state_shift_in_r²SCAN_eV": 0.17, "of_which_the_change_from_the_perfect_film_eV": -0.29, "shift_with_the_hole_eV": {"r²SCAN": -0.52, "LAK": -0.53, "HSE06": -0.56}}, {"line": "In 3d of atom 15", "is": "a metal with a share of the trapped electrons", "neighbours": "O at 2.15, 2.18, 2.21, 2.22 and 2.25 Å; nearest metal In at 2.89 Å", "from_the_defect_Å": 2.55, "in_the_perfect_film": "O at 2.13, 2.14, 2.16, 2.16, 2.18 and 2.39 Å; nearest metal Ga at 3.05 Å", "moved_from_there_Å": 0.17, "s_electrons_gained_in_r²SCAN": 0.05, "initial-state_shift_in_r²SCAN_eV": 0.47, "of_which_the_change_from_the_perfect_film_eV": 0.45, "shift_with_the_hole_eV": {"r²SCAN": -0.06, "LAK": -0.08, "HSE06": -0.08}}], "other_atoms_within_4_Å": {"columns": "the atom (and its neighbours), its distance from the defect in Å, its initial-state shift in r²SCAN, and the change in that from the perfect film, in eV", "rows": ["O 102 (In3Ga) 2.01 0.05 -0.05", "Zn 60 (4 O) 2.35 0.30 0.46", "O 120 (InGaZn) 2.43 -0.35 -0.04", "Zn 69 (4 O) 2.52 0.32 0.15", "O 151 (In3Ga) 2.84 0.95 0.09", "In 39 (6 O) 2.84 0.66 0.07", "Ga 51 (5 O) 2.96 0.07 0.26", "O 133 (InGaZn2) 3.01 0.02 0.01", "O 143 (InGaZn2) 3.08 0.76 -0.06", "In 37 (6 O) 3.09 -0.03 0.05", "O 127 (In2Ga2) 3.24 0.62 0.41", "Ga 48 (4 O) 3.25 0.44 0.12", "O 114 (In2GaZn) 3.31 0.27 0.09", "O 118 (InGa2) 3.53 0.54 0.10", "O 134 (InGa2) 3.65 -0.07 0.19", "Ga 53 (4 O) 3.81 -0.01 0.01", "O 92 (InZn3) 3.84 -0.15 0.00", "Ga 50 (5 O) 3.97 -0.05 -0.08"]}, "initial-state_shifts_in_r²SCAN_of_the_cell's_97_O_other_than_a_hydroxyl's": {"mean_change_from_the_perfect_film_of_the_10_within_4_Å_eV": 0.07, "greatest_eV": {"here": 0.95, "at_the_same_sites_in_the_perfect_film": 0.86}, "number_over_+0.8_eV": {"here": 1, "at_the_same_sites_in_the_perfect_film": 3}}, "rough_addition_to_the_shifts_beside_the_defect_if_it_were_alone,_with_no_background_or_free_carriers,_as_a_point_charge_in_the_film's_calculated_static_permittivity_eV": -0.19, "mean_seconds_for_one_hole_on_16_vCPUs,_with_the_last_two_starting_from_r²SCAN's_orbitals": {"the start in PBEsol": 225, "r²SCAN": 405, "LAK": 605, "HSE06": 2980}, "run_times": ["r²SCAN ground state, with core levels and field gradients, in VASP, 2 runs (168 to 169 atoms): 529 to 651 s each on 16 vCPUs (AMD EPYC, Intel Xeon).", "single points with a core hole in r²SCAN, then LAK, then HSE06, in VASP, 3 runs (169 atoms): 3,775 to 4,667 s each on 16 vCPUs (AMD EPYC).", "LAK ground state, with core levels and field gradients, in VASP (169 atoms): 1,114 s on 16 vCPUs (AMD EPYC).", "HSE06 ground state, with core levels and field gradients, in VASP (169 atoms): 2,376 s on 16 vCPUs (AMD EPYC)."]}